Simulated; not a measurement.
{"formula": "NaGa2UBr8", "space_group": "P2/m", "property": "band gap", "method": {"name": "HSE06, without phonons or spin–orbit coupling", "program": "dft", "known_error": "We have no test on such magnets, and in our tests on four magnetic dioxides of actinides HSE06 missed the measured gap by 0.3 eV on average."}, "notes": ["Whether the gap is direct is judged in the zone of the magnetic cell, which is twice as large as the crystal's primitive cell and folds its bands.", "HSE06 with spin–orbit coupling isn't set up here for magnets.", "Spin–orbit coupling, which is left out, splits a partly filled f shell, and may change this gap markedly.", "The remaining notes are on the crystal's structure and ground state.", "A partly filled 5f shell has several states in r²SCAN, and a calculation can end in one that is up to 0.1 eV per atom above the lowest, with another gap and another ranking of the magnetic orders.", "The ground state's moments on uranium are the spins alone, without the orbital moments that spin–orbit coupling brings. The real moments on uranium, and their order, may be quite different, or they may vanish.", "r²SCAN puts the filled 5f levels of uranium too high and the empty ones too low, so the real gap may be much wider than r²SCAN's, as it was by 1.5 to 2 eV in our tests of three dioxides.", "The ground state's two gaps alone don't show whether spin–orbit coupling has inverted the bands.", "r²SCAN+rVV10 can choose the wrong magnetic order, or give one to a crystal that really has none."], "caution": "Some of these results are doubtful; see the notes after them.", "values": {"band_gap_eV": 0.24, "gap_type": "direct", "least_direct_gap_eV": 0.24, "band_gap_with_spin_orbit_eV": null}, "structure": {"cell": {"a": 6.583, "b": 8.416, "c": 7.017, "beta": 90.7}, "sites": [["Na", "1a", 0, 0, 0], ["Ga", "2l", 0.5, 0.2292, 0.5], ["U", "1b", 0, 0.5, 0], ["Br", "2m", 0.261, 0, 0.3453], ["Br", "2n", 0.2212, 0.5, 0.3245], ["Br", "4o", 0.2464, 0.268, 0.8534]], "relaxed_in": "r²SCAN+rVV10", "starting_structure": "a calculated one from the Alexandria database"}, "ground_state": {"method": "r²SCAN+rVV10", "program": "dft", "energy_above_hull_meV_per_atom": 173, "band_gap_eV": 0.06, "band_gap_with_spin_orbit_eV": 0.09, "magnetic_order": "antiferromagnetic"}, "notes_on_the_results": {"notes": ["HSE06's state is the lower of two that were found with the d or f orbitals filled differently, by 5 meV per atom.", "The remaining notes are on the crystal's structure and ground state.", "The crystal's strongest bonds, judged by their lengths, formed layers before its relaxation, and now form a three-dimensional network."]}, "run_times": {"this_property": ["HSE06 single point with band energies, 4 runs (24 atoms, 12 k-points, spin-polarised): from 33 min (bands at 4 k-points) to 68 min (bands at 7 k-points) on 32 vCPUs (Intel Xeon), summing to 3.4 h.", "PBEsol+U single point, 2 runs (24 atoms, 4 k-points, spin-polarised): 29 s to 4.0 min each on 4 vCPUs (Intel Xeon).", "PBEsol+U search for the lowest filling of the orbitals (24 atoms, 4 k-points, spin-polarised, light settings): 14 min on 4 vCPUs (Intel Xeon).", "Together these used 109 vCPU-hours."]}}